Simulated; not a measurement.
{"material": "amorphous Ta₀.₇Zr₀.₃O₂.₃₅ on SiGe", "family": "amorphous insulators on silicon, germanium and other cubic channels", "design": {"channel": "SiGe", "host": "Ta", "guest": "Zr", "share": 0.3, "nitrogen": 0}, "what": "one periodic stack of amorphous Ta₀.₇Zr₀.₃O₂.₃₅ and SiGe(001), with two interfaces", "formula": "Ta24Zr10Ge44O96Si44", "method": "A stack is periodic, with two abrupt interfaces on SiGe(001), and has no native oxide, interlayer, hydrogen or fixed charge. The insulator has just enough extra anions to take the electrons of the faces' cut bonds. The channel is an unstrained, ordered cell of eight atoms, and not a random alloy. The insulator was melted and quenched between the faces by the learned potential PET-MAD, with every mass set to 25 u, under restraints that keep the channel whole, its back bonds free of anions, the anions apart and the film unpolarised. Then r²SCAN relaxed it for up to about eight steps at one k-point, with the channel's inner planes held, and lined up the two sides by the potentials at their atoms. The insulator's edges are medians over 6 cells of the glass alone, which PET-MAD quenched and r²SCAN relaxed. They are from PBE0 with 1/ε∞ of exact exchange, in one snapshot of PET-MAD's zero-point and 300 K vibrations. The channel's edges are HSE06's at r²SCAN's lattice, with the valence edge raised as spin–orbit coupling raises r²SCAN's. The code is our DFT code, but for the channel's lattice and spin–orbit shift and the glass's ε∞, which are VASP's.", "check_against_measurements": {"summary": "This method failed its check, against internal photoemission from one group on 12 channels and photoemission from seven groups on silicon. Between channels, a change in the insulator's conduction edge over the channel's valence edge was 0.68 eV off (root mean square), where 0.5 was allowed and predicting no change gives 0.70. A change of insulator was 0.69 eV off for electrons, against 0.64, and 0.87 for holes, against 0.92. Without silica, both were about twice as far off as predicting no change. Against internal photoemission, the conduction edges of insulators other than silica lay 0.5 eV too low on silicon, on average, and 0.5 eV too high on germanium. Barriers for holes were 0.7 eV too high on average, and Al₂O₃'s and HfO₂'s on silicon 0.9 to 2.3 eV too high. Nine of the alloy channels weren't compared, SiGe among them. The channel's gap, which the barrier for electrons subtracts, is unchecked, as are the density, the permittivity and the bonds.", "properties": {}}, "caveats": ["The potential feels no long-range field, and it sets where the ions near the interface end up, and so the interface's dipole. Melting eight pairs again in r²SCAN moved their mean barriers by up to 0.7 eV, and the standard errors leave that out.", "A stack has a gap if r²SCAN gives it over 0.3 eV at its one k-point. The others are averaged in, and the mean is unsound if they are the majority.", "By our own rule, a cell is partly crystallised if its cations' strongest Bragg peak is over half a perfect crystal's. Glassy ones have 0.15 to 0.4 of it, and some lie between.", "The hybrid's gaps of these glasses can miss those of real films by about 2 eV either way. Silica's is 9.9 eV against a measured 8.9 (Afanas'ev and Stesmans, 2000)."], "this_stack": {"electron_barrier_ev": 1.582, "hole_barrier_ev": 3.08, "r2scan_gap_at_one_k_point_ev": 1.188}, "mean_of_all_stacks": {"electron_barrier_ev": 1.213, "hole_barrier_ev": 3.449, "percent_with_a_gap": 100.0}, "partly_crystallised": false, "strongest_bragg_peak_of_the_cations": 0.295, "mean_atom_of_the_channel_faces": {"bonds_to_insulator_anions": 2.0, "bonds_to_insulator_cations": 0.0, "bonds_along_the_face": 0.0, "share_with_under_four_bonds": 0.0}, "largest_force_left_ev_angstrom": 0.358, "quench_ps": 14.4, "structure_from_learned_potential": {"lattice_angstrom": [[11.106, 0.0, 0.0], [0.0, 11.106, 0.0], [0.0, 0.0, 32.144]], "sites_fractional": [["Si", 0.0273, 0.0214, 0.4329], ["Ge", 0.2393, 0.2336, 0.4313], ["Si", 0.9836, 0.4612, 0.4379], ["Ge", 0.2634, 0.778, 0.4335], ["Si", 0.4878, 0.9773, 0.4271], ["Ge", 0.7709, 0.26, 0.4251], ["Si", 0.5042, 0.5102, 0.4258], ["Ge", 0.7259, 0.7301, 0.4383], ["Si", 0.118, 0.3694, 0.3895], ["Ge", 0.3822, 0.1236, 0.3877], ["Si", 0.1204, 0.8795, 0.3887], ["Ge", 0.3683, 0.6275, 0.3878], ["Si", 0.6169, 0.3703, 0.3874], ["Ge", 0.8897, 0.1195, 0.3864], ["Si", 0.6268, 0.8686, 0.3883], ["Ge", 0.8877, 0.6237, 0.397], ["Si", 0.0046, 0.2499, 0.3439], ["Ge", 0.2477, 0.0012, 0.3454], ["Si", 0.0011, 0.748, 0.3481], ["Ge", 0.2415, 0.4981, 0.3466], ["Si", 0.5013, 0.2478, 0.3445], ["Ge", 0.7489, 0.9985, 0.3462], ["Si", 0.5013, 0.7483, 0.3452], ["Ge", 0.7513, 0.5044, 0.3486], ["Si", 0.1223, 0.125, 0.3023], ["Ge", 0.3778, 0.375, 0.3023], ["Si", 0.1223, 0.625, 0.3023], ["Ge", 0.3778, 0.875, 0.3023], ["Si", 0.6223, 0.125, 0.3023], ["Ge", 0.8778, 0.375, 0.3023], ["Si", 0.6223, 0.625, 0.3023], ["Ge", 0.8778, 0.875, 0.3023], ["Si", 0.0027, 0.0, 0.2591], ["Ge", 0.2472, 0.25, 0.2591], ["Si", 0.0027, 0.5, 0.2591], ["Ge", 0.2472, 0.75, 0.2591], ["Si", 0.5027, 0.0, 0.2591], ["Ge", 0.7472, 0.25, 0.2591], ["Si", 0.5027, 0.5, 0.2591], ["Ge", 0.7472, 0.75, 0.2591], ["Si", 0.1223, 0.375, 0.2159], ["Ge", 0.3778, 0.125, 0.2159], ["Si", 0.1223, 0.875, 0.2159], ["Ge", 0.3778, 0.625, 0.2159], ["Si", 0.6223, 0.375, 0.2159], ["Ge", 0.8778, 0.125, 0.2159], ["Si", 0.6223, 0.875, 0.2159], ["Ge", 0.8778, 0.625, 0.2159], ["Si", 0.0027, 0.25, 0.1728], ["Ge", 0.2472, 0.0, 0.1728], ["Si", 0.0027, 0.75, 0.1728], ["Ge", 0.2472, 0.5, 0.1728], ["Si", 0.5027, 0.25, 0.1728], ["Ge", 0.7472, 0.0, 0.1728], ["Si", 0.5027, 0.75, 0.1728], ["Ge", 0.7472, 0.5, 0.1728], ["Si", 0.1223, 0.125, 0.1296], ["Ge", 0.3778, 0.375, 0.1296], ["Si", 0.1223, 0.625, 0.1296], ["Ge", 0.3778, 0.875, 0.1296], ["Si", 0.6223, 0.125, 0.1296], ["Ge", 0.8778, 0.375, 0.1296], ["Si", 0.6223, 0.625, 0.1296], ["Ge", 0.8778, 0.875, 0.1296], ["Si", 0.0054, 0.0007, 0.085], ["Ge", 0.2484, 0.2453, 0.085], ["Si", 0.9984, 0.5089, 0.0876], ["Ge", 0.2433, 0.754, 0.083], ["Si", 0.5007, 0.0058, 0.0829], ["Ge", 0.7461, 0.2455, 0.0869], ["Si", 0.496, 0.5119, 0.0866], ["Ge", 0.7402, 0.7539, 0.0836], ["Si", 0.115, 0.3776, 0.0482], ["Ge", 0.3834, 0.1346, 0.0359], ["Si", 0.1176, 0.8796, 0.0368], ["Ge", 0.382, 0.6413, 0.0383], ["Si", 0.6142, 0.3766, 0.0492], ["Ge", 0.8853, 0.1302, 0.0431], ["Si", 0.6148, 0.8802, 0.0371], ["Ge", 0.8836, 0.6381, 0.042], ["Si", 0.9762, 0.2877, 0.0022], ["Ge", 0.2549, 0.0026, 0.9912], ["Si", 0.9756, 0.7732, 0.9912], ["Ge", 0.255, 0.486, 0.0066], ["Si", 0.4815, 0.3013, 0.9973], ["Ge", 0.7752, 0.9883, 0.9994], ["Si", 0.4701, 0.7918, 0.9883], ["Ge", 0.7631, 0.4814, 0.0107], ["O", 0.5283, 0.6902, 0.7643], ["O", 0.6179, 0.9002, 0.794], ["O", 0.9439, 0.3804, 0.833], ["Zr", 0.5255, 0.8883, 0.637], ["O", 0.4617, 0.063, 0.8219], ["Ta", 0.3014, 0.1283, 0.7977], ["Ta", 0.6404, 0.4236, 0.9191], ["O", 0.4512, 0.7533, 0.5193], ["O", 0.2917, 0.2963, 0.4764], ["O", 0.1057, 0.5944, 0.6344], ["O", 0.2175, 0.4429, 0.5437], ["Ta", 0.0736, 0.1519, 0.9117], ["O", 0.6566, 0.0949, 0.7618], ["Ta", 0.7653, 0.1834, 0.727], ["O", 0.5456, 0.0276, 0.4704], ["O", 0.1995, 0.0646, 0.9439], ["O", 0.0549, 0.1406, 0.5608], ["Zr", 0.0475, 0.1645, 0.6246], ["Ta", 0.4553, 0.6881, 0.8899], ["O", 0.2181, 0.0827, 0.6187], ["O", 0.5785, 0.0353, 0.9005], ["O", 0.1779, 0.0904, 0.7607], ["O", 0.6938, 0.9623, 0.6305], ["O", 0.4068, 0.1288, 0.749], ["O", 0.1296, 0.2522, 0.8718], ["Zr", 0.0792, 0.7333, 0.5944], ["O", 0.4063, 0.9037, 0.5865], ["O", 0.6793, 0.5191, 0.9655], ["O", 0.1332, 0.54, 0.7962], ["O", 0.3638, 0.3815, 0.9867], ["O", 0.0035, 0.6032, 0.5577], ["O", 0.696, 0.5515, 0.8144], ["Ta", 0.7094, 0.6307, 0.6555], ["O", 0.8654, 0.3783, 0.4413], ["Ta", 0.3965, 0.6053, 0.6815], ["Ta", 0.6249, 0.1391, 0.5053], ["O", 0.0467, 0.2437, 0.9615], ["O", 0.1395, 0.7693, 0.8814], ["O", 0.668, 0.2961, 0.5904], ["O", 0.8635, 0.1464, 0.6162], ["O", 0.9025, 0.1731, 0.8994], ["O", 0.1098, 0.8723, 0.5522], ["Ta", 0.3105, 0.8209, 0.5396], ["Zr", 0.0009, 0.705, 0.7841], ["O", 0.0204, 0.704, 0.95], ["Ta", 0.1145, 0.3903, 0.82], ["O", 0.8648, 0.3731, 0.9877], ["O", 0.6818, 0.1834, 0.6756], ["O", 0.1697, 0.5203, 0.9621], ["Ta", 0.7417, 0.1227, 0.8974], ["O", 0.6598, 0.0809, 0.5571], ["Ta", 0.926, 0.8827, 0.6866], ["O", 0.5239, 0.9375, 0.6989], ["O", 0.6759, 0.2739, 0.8871], ["O", 0.3985, 0.6444, 0.8353], ["O", 0.363, 0.8863, 0.977], ["O", 0.7558, 0.3336, 0.7526], ["O", 0.9021, 0.5456, 0.772], ["O", 0.041, 0.4742, 0.7006], ["O", 0.8055, 0.9664, 0.7178], ["Zr", 0.3833, 0.3778, 0.5251], ["O", 0.6138, 0.7331, 0.6229], ["O", 0.4957, 0.0844, 0.6227], ["O", 0.0512, 0.3247, 0.7664], ["Ta", 0.1413, 0.6192, 0.9149], ["O", 0.5601, 0.3034, 0.9549], ["O", 0.1671, 0.7804, 0.7988], ["O", 0.0701, 0.3628, 0.6055], ["O", 0.0383, 0.4701, 0.4845], ["O", 0.7052, 0.4956, 0.522], ["Ta", 0.1376, 0.4407, 0.6545], ["O", 0.703, 0.7435, 0.4913], ["O", 0.4805, 0.5096, 0.5507], ["Zr", 0.0554, 0.1765, 0.7272], ["Ta", 0.6512, 0.7117, 0.8003], ["O", 0.5617, 0.5719, 0.6827], ["O", 0.7597, 0.1842, 0.4746], ["O", 0.3112, 0.6471, 0.9152], ["O", 0.3078, 0.4756, 0.6571], ["O", 0.7751, 0.5445, 0.6091], ["O", 0.8747, 0.8734, 0.979], ["Zr", 0.335, 0.7157, 0.7838], ["Zr", 0.8069, 0.9651, 0.7865], ["O", 0.2262, 0.7798, 0.4868], ["O", 0.8001, 0.7712, 0.7783], ["O", 0.794, 0.5078, 0.6915], ["O", 0.9058, 0.2674, 0.6988], ["O", 0.9703, 0.8921, 0.8109], ["O", 0.3693, 0.2331, 0.5645], ["Ta", 0.8921, 0.4304, 0.7284], ["O", 0.5216, 0.7391, 0.9449], ["O", 0.7454, 0.0233, 0.8467], ["O", 0.3834, 0.8839, 0.4382], ["O", 0.902, 0.3592, 0.5498], ["O", 0.292, 0.009, 0.5319], ["O", 0.8053, 0.7513, 0.676], ["O", 0.7864, 0.4845, 0.8929], ["O", 0.4515, 0.4925, 0.4726], ["Ta", 0.7571, 0.4212, 0.5692], ["O", 0.0062, 0.7963, 0.7269], ["O", 0.9302, 0.6581, 0.8427], ["O", 0.9004, 0.1164, 0.7628], ["O", 0.7459, 0.0695, 0.9533], ["O", 0.0128, 0.0441, 0.6793], ["O", 0.3152, 0.6191, 0.7313], ["O", 0.3908, 0.7516, 0.6575], ["Ta", 0.507, 0.9923, 0.7523], ["O", 0.5367, 0.2739, 0.5049], ["Zr", 0.5638, 0.6128, 0.5089], ["Ta", 0.5456, 0.9477, 0.8543], ["Ta", 0.0528, 0.4514, 0.5443], ["O", 0.0371, 0.9965, 0.8866], ["O", 0.2552, 0.7102, 0.5776], ["Ta", 0.3566, 0.0821, 0.5878], ["O", 0.4157, 0.8577, 0.8746], ["O", 0.979, 0.9727, 0.4768], ["O", 0.3842, 0.8855, 0.7711], ["O", 0.99, 0.8405, 0.6326], ["O", 0.1356, 0.1136, 0.4514], ["O", 0.2627, 0.289, 0.8077], ["O", 0.6128, 0.7649, 0.8566], ["O", 0.231, 0.0146, 0.8362], ["Ta", 0.1103, 0.8995, 0.8469], ["Ta", 0.6977, 0.1259, 0.6186], ["O", 0.1328, 0.262, 0.6738], ["Zr", 0.1051, 0.0242, 0.5214], ["Ta", 0.8471, 0.5158, 0.8402], ["O", 0.1132, 0.502, 0.8763], ["O", 0.5317, 0.5238, 0.8938], ["O", 0.6096, 0.6076, 0.4388]]}, "structure_after_r2scan": {"lattice_angstrom": [[11.106, 0.0, 0.0], [0.0, 11.106, 0.0], [0.0, 0.0, 32.144]], "sites_fractional": [["Si", 0.0263, 0.0157, 0.4306], ["Ge", 0.2376, 0.2293, 0.4318], ["Si", 0.9834, 0.4603, 0.4348], ["Ge", 0.2654, 0.7775, 0.4329], ["Si", 0.4877, 0.973, 0.4264], ["Ge", 0.773, 0.2616, 0.4265], ["Si", 0.5046, 0.5044, 0.426], ["Ge", 0.7231, 0.7255, 0.4386], ["Si", 0.1185, 0.3642, 0.3892], ["Ge", 0.3834, 0.1236, 0.3888], ["Si", 0.1226, 0.8753, 0.3878], ["Ge", 0.3685, 0.6238, 0.3887], ["Si", 0.6179, 0.3658, 0.388], ["Ge", 0.8868, 0.1197, 0.387], ["Si", 0.6262, 0.8633, 0.3884], ["Ge", 0.8863, 0.6247, 0.3971], ["Si", 0.0026, 0.2477, 0.3435], ["Ge", 0.2487, 0.0013, 0.3453], ["Si", 0.0001, 0.7472, 0.3473], ["Ge", 0.2409, 0.4962, 0.3462], ["Si", 0.5008, 0.2469, 0.3443], ["Ge", 0.7471, 0.9965, 0.3462], ["Si", 0.4994, 0.7459, 0.3451], ["Ge", 0.7504, 0.5026, 0.3486], ["Si", 0.1223, 0.125, 0.3023], ["Ge", 0.3778, 0.375, 0.3023], ["Si", 0.1223, 0.625, 0.3023], ["Ge", 0.3778, 0.875, 0.3023], ["Si", 0.6223, 0.125, 0.3023], ["Ge", 0.8778, 0.375, 0.3023], ["Si", 0.6223, 0.625, 0.3023], ["Ge", 0.8778, 0.875, 0.3023], ["Si", 0.0027, 0.0, 0.2591], ["Ge", 0.2472, 0.25, 0.2591], ["Si", 0.0027, 0.5, 0.2591], ["Ge", 0.2472, 0.75, 0.2591], ["Si", 0.5027, 0.0, 0.2591], ["Ge", 0.7472, 0.25, 0.2591], ["Si", 0.5027, 0.5, 0.2591], ["Ge", 0.7472, 0.75, 0.2591], ["Si", 0.1223, 0.375, 0.2159], ["Ge", 0.3778, 0.125, 0.2159], ["Si", 0.1223, 0.875, 0.2159], ["Ge", 0.3778, 0.625, 0.2159], ["Si", 0.6223, 0.375, 0.2159], ["Ge", 0.8778, 0.125, 0.2159], ["Si", 0.6223, 0.875, 0.2159], ["Ge", 0.8778, 0.625, 0.2159], ["Si", 0.0027, 0.25, 0.1728], ["Ge", 0.2472, 0.0, 0.1728], ["Si", 0.0027, 0.75, 0.1728], ["Ge", 0.2472, 0.5, 0.1728], ["Si", 0.5027, 0.25, 0.1728], ["Ge", 0.7472, 0.0, 0.1728], ["Si", 0.5027, 0.75, 0.1728], ["Ge", 0.7472, 0.5, 0.1728], ["Si", 0.1223, 0.125, 0.1296], ["Ge", 0.3778, 0.375, 0.1296], ["Si", 0.1223, 0.625, 0.1296], ["Ge", 0.3778, 0.875, 0.1296], ["Si", 0.6223, 0.125, 0.1296], ["Ge", 0.8778, 0.375, 0.1296], ["Si", 0.6223, 0.625, 0.1296], ["Ge", 0.8778, 0.875, 0.1296], ["Si", 0.0026, 0.0041, 0.0866], ["Ge", 0.2522, 0.2419, 0.0855], ["Si", 0.002, 0.5045, 0.0878], ["Ge", 0.2454, 0.7521, 0.0848], ["Si", 0.5017, 0.005, 0.0833], ["Ge", 0.7464, 0.2459, 0.0875], ["Si", 0.498, 0.5096, 0.0872], ["Ge", 0.743, 0.7518, 0.0845], ["Si", 0.1174, 0.3699, 0.0484], ["Ge", 0.3896, 0.1359, 0.0349], ["Si", 0.1226, 0.8853, 0.042], ["Ge", 0.3823, 0.6366, 0.0398], ["Si", 0.6193, 0.3785, 0.0492], ["Ge", 0.8826, 0.1308, 0.043], ["Si", 0.6161, 0.8769, 0.0386], ["Ge", 0.8883, 0.6363, 0.043], ["Si", 0.9799, 0.2812, 0.0015], ["Ge", 0.2586, 0.9957, 0.995], ["Si", 0.9826, 0.7855, 0.9994], ["Ge", 0.2591, 0.4791, 0.0094], ["Si", 0.4907, 0.3054, 0.9968], ["Ge", 0.771, 0.9877, 0.0009], ["Si", 0.4717, 0.785, 0.9924], ["Ge", 0.7705, 0.4806, 0.0113], ["O", 0.5351, 0.65, 0.7749], ["O", 0.621, 0.882, 0.7927], ["O", 0.9641, 0.376, 0.8348], ["Zr", 0.5338, 0.8698, 0.6336], ["O", 0.4551, 0.0309, 0.8165], ["Ta", 0.2909, 0.0619, 0.7872], ["Ta", 0.6596, 0.4284, 0.9183], ["O", 0.4464, 0.74, 0.5182], ["O", 0.2822, 0.2861, 0.4792], ["O", 0.0947, 0.5824, 0.6317], ["O", 0.2183, 0.4362, 0.545], ["Ta", 0.0759, 0.1291, 0.912], ["O", 0.6503, 0.0838, 0.7581], ["Ta", 0.7569, 0.1883, 0.7268], ["O", 0.5544, 0.0203, 0.4687], ["O", 0.1957, 0.0463, 0.9469], ["O", 0.0584, 0.1313, 0.5558], ["Zr", 0.0455, 0.1576, 0.618], ["Ta", 0.4557, 0.684, 0.8943], ["O", 0.218, 0.0704, 0.6179], ["O", 0.5701, 0.0482, 0.896], ["O", 0.1635, 0.0471, 0.7492], ["O", 0.7049, 0.9514, 0.6308], ["O", 0.4033, 0.0841, 0.7403], ["O", 0.1354, 0.2324, 0.8723], ["Zr", 0.0725, 0.7205, 0.5904], ["O", 0.4078, 0.8904, 0.5856], ["O", 0.6911, 0.5219, 0.9655], ["O", 0.198, 0.4723, 0.81], ["O", 0.3689, 0.3802, 0.9872], ["O", 0.9987, 0.5902, 0.5538], ["O", 0.751, 0.5602, 0.822], ["Ta", 0.711, 0.6127, 0.6534], ["O", 0.8621, 0.384, 0.4432], ["Ta", 0.3998, 0.5866, 0.6778], ["Ta", 0.6282, 0.1305, 0.5047], ["O", 0.0438, 0.2275, 0.9607], ["O", 0.1623, 0.7554, 0.8831], ["O", 0.6681, 0.284, 0.5872], ["O", 0.8606, 0.143, 0.6122], ["O", 0.9068, 0.143, 0.8998], ["O", 0.1107, 0.8638, 0.5511], ["Ta", 0.3086, 0.8108, 0.5392], ["Zr", 0.987, 0.7173, 0.7727], ["O", 0.0464, 0.7282, 0.9585], ["Ta", 0.1265, 0.3317, 0.8162], ["O", 0.8709, 0.3709, 0.9881], ["O", 0.6822, 0.1792, 0.6734], ["O", 0.1655, 0.5116, 0.9666], ["Ta", 0.7388, 0.1143, 0.8971], ["O", 0.6576, 0.0663, 0.5566], ["Ta", 0.9098, 0.8772, 0.6783], ["O", 0.5406, 0.8999, 0.6964], ["O", 0.6959, 0.2739, 0.8887], ["O", 0.3879, 0.6472, 0.8413], ["O", 0.3615, 0.8758, 0.9813], ["O", 0.7556, 0.3366, 0.7533], ["O", 0.9428, 0.539, 0.7737], ["O", 0.0471, 0.4609, 0.6995], ["O", 0.8014, 0.949, 0.717], ["Zr", 0.3835, 0.3677, 0.5256], ["O", 0.62, 0.7135, 0.6183], ["O", 0.4993, 0.0664, 0.6224], ["O", 0.0547, 0.3007, 0.7627], ["Ta", 0.1419, 0.627, 0.9239], ["O", 0.5707, 0.3106, 0.9547], ["O", 0.1596, 0.743, 0.7929], ["O", 0.0653, 0.3506, 0.6022], ["O", 0.0478, 0.4684, 0.4805], ["O", 0.7069, 0.4897, 0.523], ["Ta", 0.1338, 0.4298, 0.6508], ["O", 0.701, 0.7359, 0.4922], ["O", 0.4816, 0.4984, 0.5509], ["Zr", 0.0492, 0.1563, 0.7203], ["Ta", 0.6644, 0.695, 0.805], ["O", 0.5651, 0.5495, 0.6791], ["O", 0.7629, 0.1868, 0.4763], ["O", 0.3187, 0.631, 0.922], ["O", 0.3027, 0.4623, 0.6534], ["O", 0.7855, 0.5185, 0.6111], ["O", 0.8787, 0.8769, 0.9834], ["Zr", 0.3344, 0.6859, 0.785], ["Zr", 0.803, 0.9576, 0.7822], ["O", 0.222, 0.778, 0.4861], ["O", 0.8006, 0.7634, 0.7744], ["O", 0.805, 0.5148, 0.6968], ["O", 0.9001, 0.2664, 0.6987], ["O", 0.9709, 0.8997, 0.801], ["O", 0.3694, 0.2244, 0.5669], ["Ta", 0.9014, 0.4252, 0.7304], ["O", 0.5259, 0.7321, 0.9496], ["O", 0.7398, 0.0105, 0.8462], ["O", 0.38, 0.8875, 0.441], ["O", 0.9058, 0.3463, 0.5448], ["O", 0.2948, 0.9994, 0.5319], ["O", 0.7939, 0.7419, 0.6741], ["O", 0.8092, 0.4891, 0.8951], ["O", 0.4518, 0.4815, 0.4727], ["Ta", 0.7634, 0.4064, 0.5672], ["O", 0.0067, 0.7961, 0.715], ["O", 0.9626, 0.6949, 0.8381], ["O", 0.89, 0.1135, 0.7584], ["O", 0.7372, 0.0598, 0.9529], ["O", 0.9972, 0.038, 0.6723], ["O", 0.331, 0.5967, 0.7296], ["O", 0.3983, 0.7351, 0.6554], ["Ta", 0.5142, 0.9607, 0.7485], ["O", 0.532, 0.2595, 0.5055], ["Zr", 0.5646, 0.6042, 0.5087], ["Ta", 0.55, 0.9398, 0.8535], ["Ta", 0.0545, 0.4411, 0.5394], ["O", 0.0462, 0.9722, 0.8847], ["O", 0.2514, 0.7001, 0.5771], ["Ta", 0.3566, 0.0704, 0.5874], ["O", 0.428, 0.8543, 0.8813], ["O", 0.9787, 0.9628, 0.4744], ["O", 0.3855, 0.855, 0.7676], ["O", 0.9728, 0.8284, 0.6249], ["O", 0.1354, 0.105, 0.4504], ["O", 0.2599, 0.2166, 0.8032], ["O", 0.6179, 0.7598, 0.8585], ["O", 0.2204, 0.9583, 0.8279], ["Ta", 0.0924, 0.8597, 0.8453], ["Ta", 0.696, 0.1155, 0.6168], ["O", 0.1247, 0.2493, 0.67], ["Zr", 0.1083, 0.0108, 0.5172], ["Ta", 0.9087, 0.5283, 0.8499], ["O", 0.0482, 0.5336, 0.8899], ["O", 0.5492, 0.5281, 0.8935], ["O", 0.6103, 0.6, 0.4401]]}, "definitions": "The barrier for holes is the channel's valence edge less the insulator's, and that for electrons is the insulator's conduction edge less the channel's. By our own rule, the glass's valence edge passes over one filled level for every 20 anions, which in oxides usually puts it 0.2 to 0.7 eV under the highest, and with nitrogen can put it further. Its conduction edge passes over up to as many empty levels that are spread over fewer than ten atoms.", "run_times": ["r²SCAN and HSE06 on the channel's crystal in our DFT code (8 atoms): 40 s on 16 vCPUs (AMD EPYC).", "melt, quench and vibrations of the glass with PET-MAD, 6 runs (97 atoms): 1,960 to 2,048 s each on 4 vCPUs (AMD EPYC).", "r²SCAN relaxation of the glass in our DFT code, 6 runs (97 atoms): 258 to 1,275 s each on 16 vCPUs (AMD EPYC, Intel Xeon).", "levels of the glass in our DFT code, once with HSE06 and twice with dielectric-dependent PBE0, 6 runs (97 atoms): 197 to 772 s each on 16 vCPUs (AMD EPYC, Intel Xeon).", "melt and quench of the insulator on the channel with PET-MAD, 10 runs (218 atoms): 694 to 1,165 s each on 16 vCPUs (AMD EPYC, Intel Xeon).", "r²SCAN relaxation of the stack in our DFT code, 10 runs (218 atoms): 186 to 633 s each on 16 vCPUs (AMD EPYC, Intel Xeon)."]}